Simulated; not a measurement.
{"formula": "Sc2TeO6", "space_group": "P321", "property": "second-order optical susceptibility", "method": {"name": "r²SCAN perturbation theory to third order, for the electrons at low frequency with the ions held", "program": "The DFT code, with our own scripts for the figures over directions", "known_error": "In our tests on 17 crystals with gaps over 1.5 eV in r²SCAN, a main entry was typically 15% from the one measured with infrared light and at worst 3 times it, in NaNO₂, and small entries were far rougher."}, "notes": ["The response has local fields but no excitons, and keeps r²SCAN's own gap, which is about 3.7 eV on its k-mesh, though a mesh can miss the band edges.", "d is half of χ⁽²⁾, in Voigt's notation with x along a and z along c. Symmetry, and Kleinman's at low frequency, gives the entries that aren't listed, and all change sign in the inverted crystal.", "A powder's d is Kurtz and Perry's root mean square over orientations, which ignores phase matching. The largest d is a size, without its sign.", "The values leave out spin–orbit coupling.", "The remaining notes are on the crystal's structure and ground state.", "The gap in r²SCAN is typically 20 to 30% too narrow, by our tests."], "values": {"powder_d_pm_per_V": 0.28, "largest_d_with_pump_and_harmonic_polarised_alike_pm_per_V": 0.41, "light_polarised_for_that_d": "along a", "d_pm_per_V": {"d11": -0.41}, "refractive_indices_for_light_polarised": {"across c": 2.034, "along c": 1.977}, "miller_ratio_pm_per_V": 0.01}, "structure": {"cell": {"a": 8.762, "c": 4.81}, "sites": [["Sc", "3e", 0.3708, 0, 0], ["Sc", "3f", 0.7064, 0, 0.5], ["Te", "1a", 0, 0, 0], ["Te", "2d", "1/3", "2/3", 0.4972], ["O", "6g", 0.0904, 0.2098, 0.2192], ["O", "6g", 0.1244, 0.5806, 0.2735], ["O", "6g", 0.2226, 0.4562, 0.7206]], "relaxed_in": "r²SCAN", "starting_structure": "a calculated one from the Materials Project"}, "ground_state": {"method": "r²SCAN", "program": "dft", "energy_above_hull_meV_per_atom": 0, "magnetic_order": "none"}, "notes_on_the_results": {"notes": ["Miller's ratio is the powder's d over the cube of the mean linear susceptibility. The run bounds its own numerical error at 0.01 pm/V in an entry of d."]}, "run_times": {"this_property": ["r²SCAN DFPT Raman tensors and χ⁽²⁾ with their ground state (27 atoms, 16 k-points, 45-point k-mesh for the density and further k-points of its own for the field's response): 92 s on 16 vCPUs (AMD EPYC)."]}}